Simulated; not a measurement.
{"formula": "Sc6BiAs2S3", "space_group": "C2/m", "property": "Bader charges", "method": {"name": "r²SCAN, with Bader's analysis of the density", "program": "our DFT code", "known_error": "In our tests on over 100 crystals, our DFT code's and VASP's mean charges of an element differed by 0.01 e in the median, and by about 0.3 e at most, in perchlorates, where our DFT code's match a calculation with all the electrons."}, "notes": ["Sites are numbered by element in the order of the structure's list, and are given only where an element's atoms differ by 0.05 e or more.", "A Bader charge is not an oxidation state: in a salt it's usually smaller, and in an alloy it also counts how the atoms share the space.", "Our own script averages the atoms' charges, and gives any maximum of the density on a bond between two like atoms of a non-metal or metalloid to those atoms.", "Electrons between the atoms, as in an electride, count as an atom's unless the density has a maximum there.", "The values leave out spin–orbit coupling."], "structure": {"cell": {"a": 16.757, "b": 3.832, "c": 7.733, "beta": 103.21}, "sites": [["Sc", "4i", 0.1681, 0, 0.5829], ["Sc", "4i", 0.176, 0, 0.0919], ["Sc", "4i", 0.5004, 0, 0.2786], ["Bi", "2a", 0, 0, 0], ["As", "4i", 0.333, 0, 0.6659], ["S", "2c", 0, 0, 0.5], ["S", "4i", 0.3348, 0, 0.1679]], "relaxed_in": "r²SCAN", "starting_structure": "a calculated one from the Alexandria database"}, "values": {"mean_charges_e": {"Sc": 1.63, "Bi": -1.44, "As": -1.8, "S": -1.58}, "charges_of_unlike_sites_e": {"Sc1": 1.65, "Sc2": 1.65, "Sc3": 1.6, "S1": -1.63, "S2": -1.56}, "mean_basin_volumes_Å3": {"Sc": 11.2, "Bi": 34.9, "As": 29.8, "S": 26.6}}, "ground_state": {"method": "r²SCAN", "program": "our DFT code", "energy_above_hull_meV_per_atom": 61, "magnetic_order": "none"}, "run_times": {"this_property": ["Our DFT code, r²SCAN single point with Bader charges (12 atoms, 392 k-points): 20 s on 16 vCPUs (AMD EPYC)."]}}